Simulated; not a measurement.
{"formula": "Tl5Te2Cl", "space_group": "I4/mcm", "property": "infrared spectrum", "method": {"name": "r²SCAN+rVV10, from the harmonic vibrations at Γ and the Born charges, with the response to a field in r²SCAN", "program": "dft", "known_error": "In our tests of r²SCAN on 200 measured infrared and Raman lines of 41 crystals, half of the frequencies were within 1.6% and nine in ten within 7%, soft ones worst, but no intensity was compared with a measurement."}, "notes": ["By symmetry, the optical modes are 3A1g + 2B1g + 3B2g + 5Eg, seen in Raman spectra alone; 4A2u + 7Eu, seen in infrared spectra alone; and 2A1u + 3A2g + 3B1u + B2u, seen in neither.", "The lines are at their harmonic, transverse frequencies. Stability away from Γ wasn't calculated. Intensities are areas, averaged over directions and for a mole of the formula as it's written. A relative one has the largest as 100, and is null where symmetry forbids the line. Brackets give the direction of the field that is absorbed. Only the main shares of the kinetic energy are given.", "The remaining notes are on the crystal's structure and ground state.", "The ground state's two gaps alone don't show whether spin–orbit coupling has inverted the bands."], "caution": "Some of these results are doubtful; see the notes after them.", "values": {"infrared_active_lines": 11, "strongest_line_cm-1": null}, "structure": {"cell": {"a": 8.999, "c": 12.658}, "sites": [["Tl", "4c", 0, 0, 0], ["Tl", "16l", 0.1487, 0.6487, 0.1564], ["Te", "8h", 0.3448, 0.8448, 0], ["Cl", "4a", 0, 0, 0.25]], "relaxed_in": "r²SCAN+rVV10", "starting_structure": "a calculated one from the Materials Cloud three-dimensional crystals database, as copied in the data set Massive Atomic Diversity"}, "ground_state": {"method": "r²SCAN+rVV10", "program": "dft", "energy_above_hull_meV_per_atom": 8, "magnetic_order": "none"}, "notes_on_the_results": {"notes": ["In r²SCAN+rVV10 the least direct gap is only 0.12 eV, under our limit of 0.3 eV, below which the response to a field may not be converged. So the spectrum's numbers are only as calculated, and none but the number of lines counts as a value.", "The second strongest line, at 72 cm⁻¹, is 90% as strong as the strongest, so a small error could make them change places.", "The Born charges, as means over directions and each element's atoms, are 2.10 for Tl, −4.08 for Te and −2.37 for Cl. A line's dipole needn't follow from the mean Born charges, since their principal values run from 1.60 to 2.41 for Tl.", "The lowest frequency is too near zero to tell whether the crystal would distort, since for such a vibration a real one under 20 cm⁻¹ can't be told from an imaginary one.", "Spin–orbit coupling may invert the bands, and these values, which leave it out, could then be far off.", "The remaining notes are on the crystal's structure and ground state.", "Another structure of this formula, one built by analogy with a form of Tl₅Se₂Cl, in space group P4/ncc, lies 6 meV per atom below the crystal.", "In r²SCAN+rVV10, a gap as narrow as this crystal's is often half the real one, or less."]}, "run_times": {"this_property": ["r²SCAN+rVV10 finite-difference Γ-point phonons with their ground state, 2 runs (16 atoms): 2.8 min (75 k-points) and 12 min (7×7×7 k-mesh) on 16 vCPUs (Intel Xeon).", "r²SCAN DFPT permittivity and Born charges with their ground state (16 atoms, 75 k-points, further k-points of its own for the field's response): 2.3 min on 16 vCPUs (Intel Xeon).", "Together these used 4.4 vCPU-hours."]}}